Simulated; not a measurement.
{"series": "dissociative adsorption, as the site's atoms change (reaction: SiH₃CH₃(g) → SiH₂CH₃* + H*; crystal: Ge; face: (001)-2×1; cover of the other sites: none; site: the two atoms of one dimer)", "what_changes": "the site's atoms", "about": "These values are gathered from the members' own records, and the series may have further members that aren't given here. A pair of members is compared in the methods that have both. The methods disagree on it if two put it in opposite orders, each by more than any stated margin, and it's otherwise too close to tell if one is within that margin. Signs are counted likewise. A percentage is null where the mean size is within the margin. Agreement between methods doesn't show that they're right.", "quantities": [{"quantity": "the barrier from the lowest earlier minimum on the surface to the saddle, in eV", "methods_and_checks": ["Plane-wave PAW DFT on slabs in the DFT code, with no zero-point terms. A learned potential proposed the structures, r²SCAN+rVV10 converged them, and any other method is a single point on those. This sort of step missed our check against measurements. Against 3 measured activation energies of hydrides' and HCl's sticking on Si(001) and Ge(001), with zero-point terms added and the lowest of our mechanisms for each, r²SCAN+rVV10 was off by 0.33 eV on average (98% of their mean size), and too low in each. On the same structures the error was 0.26 eV (77%) in HSE06-D3(BJ), 0.21 eV (62%) in rev-vdW-DF2, 0.19 eV (57%) in RPBE. An apparent activation energy of sticking is only a rough measure of the saddle's energy from the gas. RPBE has no dispersion term, so can put a state that dispersion binds, as it does a large adsorbed molecule, far too high. The methods' agreement is therefore also counted without it."], "members": [{"member": "at the two atoms of one dimer (bare Ge and bare B)", "note": "Its own record lists a doubt. Its path starts with one bond already parted, for which no saddle was located. Its saddle is very loose, or another motion's.", "r²SCAN+rVV10": 0.08, "HSE06-D3(BJ)": 0.15, "rev-vdW-DF2": 0.09, "RPBE": 0.09}, {"member": "at the two atoms of one dimer (bare Ge and bare Ga)", "note": "Its own record lists a doubt. Its reaction energy is for the product in which SiH₂CH₃ goes to the Ge atom and H to the Ga atom, and its other values are for a path on which SiH₂CH₃ goes to the Ga atom and H to the Ge atom.", "r²SCAN+rVV10": 0.73, "HSE06-D3(BJ)": 0.76, "rev-vdW-DF2": 0.77, "RPBE": 0.78}, {"member": "at the two atoms of one dimer (bare Ge and bare Ge)", "r²SCAN+rVV10": 0.6, "HSE06-D3(BJ)": 0.72, "rev-vdW-DF2": 0.69, "RPBE": 0.5}, {"member": "at the two atoms of one dimer (bare Ge and bare P)", "r²SCAN+rVV10": 0.42, "HSE06-D3(BJ)": 0.4, "rev-vdW-DF2": 0.47, "RPBE": 0.53}, {"member": "at the two atoms of one dimer (bare Ge and bare Si)", "note": "Its own record says why its value may be off, so it's left out here."}, {"member": "at the two atoms of one dimer (bare Ge and bare Sn)", "note": "Its own record says why its value may be off, so it's left out here."}], "agreement": {"margin": 0.03, "all methods but RPBE": {"on_each_member's_sign": {"agree": 4, "disagree": 0}, "on_each_pair's_order": {"agree": 6, "disagree": 0}}, "all methods": {"on_each_member's_sign": {"agree": 4, "disagree": 0}, "on_each_pair's_order": {"agree": 5, "disagree": 0, "too_close_to_tell": 1}}, "HSE06-D3(BJ) against r²SCAN+rVV10": {"on_each_member's_sign": {"agree": 4, "disagree": 0}, "on_each_pair's_order": {"agree": 6, "disagree": 0}, "mean_difference": 0.05, "mean_absolute_difference_as_percent_of_the_mean_size": 13.1, "mean_absolute_difference_in_changes_between_members_as_percent_of_their_mean_size": 21.6}, "rev-vdW-DF2 against r²SCAN+rVV10": {"on_each_member's_sign": {"agree": 4, "disagree": 0}, "on_each_pair's_order": {"agree": 6, "disagree": 0}, "mean_difference": 0.0475, "mean_absolute_difference_as_percent_of_the_mean_size": 10.4, "mean_absolute_difference_in_changes_between_members_as_percent_of_their_mean_size": 11.7}, "RPBE against r²SCAN+rVV10": {"on_each_member's_sign": {"agree": 4, "disagree": 0}, "on_each_pair's_order": {"agree": 5, "disagree": 0, "too_close_to_tell": 1}, "mean_difference": 0.0175, "mean_absolute_difference_as_percent_of_the_mean_size": 14.8, "mean_absolute_difference_in_changes_between_members_as_percent_of_their_mean_size": 31.5}}}, {"quantity": "the largest rise on the whole way from the reactants to the products, any desorption included, in eV", "methods_and_checks": ["Plane-wave PAW DFT on slabs in the DFT code, with no zero-point terms. A learned potential proposed the structures, r²SCAN+rVV10 converged them, and any other method is a single point on those. This sort of step missed our check against measurements. Against 3 measured activation energies of hydrides' and HCl's sticking on Si(001) and Ge(001), with zero-point terms added and the lowest of our mechanisms for each, r²SCAN+rVV10 was off by 0.33 eV on average (98% of their mean size), and too low in each. On the same structures the error was 0.26 eV (77%) in HSE06-D3(BJ), 0.21 eV (62%) in rev-vdW-DF2, 0.19 eV (57%) in RPBE. An apparent activation energy of sticking is only a rough measure of the saddle's energy from the gas. RPBE has no dispersion term, so can put a state that dispersion binds, as it does a large adsorbed molecule, far too high. The methods' agreement is therefore also counted without it."], "members": [{"member": "at the two atoms of one dimer (bare Ge and bare B)", "note": "Its own record lists a doubt. Its path starts with one bond already parted, for which no saddle was located. Its saddle is very loose, or another motion's.", "r²SCAN+rVV10": 0.08, "HSE06-D3(BJ)": 0.15, "rev-vdW-DF2": 0.09, "RPBE": 0.09}, {"member": "at the two atoms of one dimer (bare Ge and bare Ga)", "note": "Its own record lists a doubt. Its reaction energy is for the product in which SiH₂CH₃ goes to the Ge atom and H to the Ga atom, and its other values are for a path on which SiH₂CH₃ goes to the Ga atom and H to the Ge atom.", "r²SCAN+rVV10": 0.73, "HSE06-D3(BJ)": 0.76, "rev-vdW-DF2": 0.77, "RPBE": 0.92}, {"member": "at the two atoms of one dimer (bare Ge and bare Ge)", "r²SCAN+rVV10": 0.6, "HSE06-D3(BJ)": 0.72, "rev-vdW-DF2": 0.69, "RPBE": 0.77}, {"member": "at the two atoms of one dimer (bare Ge and bare P)", "r²SCAN+rVV10": 0.42, "HSE06-D3(BJ)": 0.4, "rev-vdW-DF2": 0.47, "RPBE": 0.53}, {"member": "at the two atoms of one dimer (bare Ge and bare Si)", "note": "Its own record says why its value may be off, so it's left out here."}, {"member": "at the two atoms of one dimer (bare Ge and bare Sn)", "note": "Its own record says why its value may be off, so it's left out here."}], "agreement": {"margin": 0.03, "all methods but RPBE": {"on_each_member's_sign": {"agree": 4, "disagree": 0}, "on_each_pair's_order": {"agree": 6, "disagree": 0}}, "all methods": {"on_each_member's_sign": {"agree": 4, "disagree": 0}, "on_each_pair's_order": {"agree": 6, "disagree": 0}}, "HSE06-D3(BJ) against r²SCAN+rVV10": {"on_each_member's_sign": {"agree": 4, "disagree": 0}, "on_each_pair's_order": {"agree": 6, "disagree": 0}, "mean_difference": 0.05, "mean_absolute_difference_as_percent_of_the_mean_size": 13.1, "mean_absolute_difference_in_changes_between_members_as_percent_of_their_mean_size": 21.6}, "rev-vdW-DF2 against r²SCAN+rVV10": {"on_each_member's_sign": {"agree": 4, "disagree": 0}, "on_each_pair's_order": {"agree": 6, "disagree": 0}, "mean_difference": 0.0475, "mean_absolute_difference_as_percent_of_the_mean_size": 10.4, "mean_absolute_difference_in_changes_between_members_as_percent_of_their_mean_size": 11.7}, "RPBE against r²SCAN+rVV10": {"on_each_member's_sign": {"agree": 4, "disagree": 0}, "on_each_pair's_order": {"agree": 6, "disagree": 0}, "mean_difference": 0.12, "mean_absolute_difference_as_percent_of_the_mean_size": 26.2, "mean_absolute_difference_in_changes_between_members_as_percent_of_their_mean_size": 28.2}}}, {"quantity": "the saddle's energy from the gas, in eV", "methods_and_checks": ["Plane-wave PAW DFT on slabs in the DFT code, with no zero-point terms. A learned potential proposed the structures, r²SCAN+rVV10 converged them, and any other method is a single point on those. This sort of step missed our check against measurements. Against 3 measured activation energies of hydrides' and HCl's sticking on Si(001) and Ge(001), with zero-point terms added and the lowest of our mechanisms for each, r²SCAN+rVV10 was off by 0.33 eV on average (98% of their mean size), and too low in each. On the same structures the error was 0.26 eV (77%) in HSE06-D3(BJ), 0.21 eV (62%) in rev-vdW-DF2, 0.19 eV (57%) in RPBE. An apparent activation energy of sticking is only a rough measure of the saddle's energy from the gas. RPBE has no dispersion term, so can put a state that dispersion binds, as it does a large adsorbed molecule, far too high. The methods' agreement is therefore also counted without it."], "members": [{"member": "at the two atoms of one dimer (bare Ge and bare B)", "note": "Its own record lists a doubt. Its path starts with one bond already parted, for which no saddle was located. Its saddle is very loose, or another motion's.", "r²SCAN+rVV10": -0.58, "HSE06-D3(BJ)": -0.74, "rev-vdW-DF2": -0.45, "RPBE": 0.07}, {"member": "at the two atoms of one dimer (bare Ge and bare Ga)", "note": "Its own record lists a doubt. Its reaction energy is for the product in which SiH₂CH₃ goes to the Ge atom and H to the Ga atom, and its other values are for a path on which SiH₂CH₃ goes to the Ga atom and H to the Ge atom.", "r²SCAN+rVV10": 0.25, "HSE06-D3(BJ)": 0.18, "rev-vdW-DF2": 0.4, "RPBE": 0.92}, {"member": "at the two atoms of one dimer (bare Ge and bare Ge)", "r²SCAN+rVV10": 0.09, "HSE06-D3(BJ)": 0.08, "rev-vdW-DF2": 0.31, "RPBE": 0.77}, {"member": "at the two atoms of one dimer (bare Ge and bare P)", "note": "The program warned of one of its states in HSE06-D3(BJ).", "r²SCAN+rVV10": -0.02, "HSE06-D3(BJ)": -0.15, "rev-vdW-DF2": 0.11, "RPBE": 0.55}, {"member": "at the two atoms of one dimer (bare Ge and bare Si)", "note": "Its own record says why its value may be off, so it's left out here."}, {"member": "at the two atoms of one dimer (bare Ge and bare Sn)", "note": "Its own record says why its value may be off, so it's left out here."}], "agreement": {"margin": 0.03, "all methods but RPBE": {"on_each_member's_sign": {"agree": 3, "disagree": 1}, "on_each_pair's_order": {"agree": 6, "disagree": 0}}, "all methods": {"on_each_member's_sign": {"agree": 2, "disagree": 2}, "on_each_pair's_order": {"agree": 6, "disagree": 0}}, "HSE06-D3(BJ) against r²SCAN+rVV10": {"on_each_member's_sign": {"agree": 3, "disagree": 0, "too_close_to_tell": 1}, "on_each_pair's_order": {"agree": 6, "disagree": 0}, "mean_difference": -0.0925, "mean_absolute_difference_as_percent_of_the_mean_size": 39.4, "mean_absolute_difference_in_changes_between_members_as_percent_of_their_mean_size": 19.6}, "rev-vdW-DF2 against r²SCAN+rVV10": {"on_each_member's_sign": {"agree": 3, "disagree": 0, "too_close_to_tell": 1}, "on_each_pair's_order": {"agree": 6, "disagree": 0}, "mean_difference": 0.158, "mean_absolute_difference_as_percent_of_the_mean_size": 67.0, "mean_absolute_difference_in_changes_between_members_as_percent_of_their_mean_size": 11.2}, "RPBE against r²SCAN+rVV10": {"on_each_member's_sign": {"agree": 2, "disagree": 1, "too_close_to_tell": 1}, "on_each_pair's_order": {"agree": 6, "disagree": 0}, "mean_difference": 0.643, "mean_absolute_difference_as_percent_of_the_mean_size": 273.4, "mean_absolute_difference_in_changes_between_members_as_percent_of_their_mean_size": 13.5}}}, {"quantity": "the reaction energy, in eV", "methods_and_checks": ["Plane-wave PAW DFT on slabs in the DFT code, with no zero-point terms. A learned potential proposed the structures, r²SCAN+rVV10 converged them, and any other method is a single point on those. This sort of step missed our check against measurements. Against 3 measured activation energies of hydrides' and HCl's sticking on Si(001) and Ge(001), with zero-point terms added and the lowest of our mechanisms for each, r²SCAN+rVV10 was off by 0.33 eV on average (98% of their mean size), and too low in each. On the same structures the error was 0.26 eV (77%) in HSE06-D3(BJ), 0.21 eV (62%) in rev-vdW-DF2, 0.19 eV (57%) in RPBE. An apparent activation energy of sticking is only a rough measure of the saddle's energy from the gas. RPBE has no dispersion term, so can put a state that dispersion binds, as it does a large adsorbed molecule, far too high. The methods' agreement is therefore also counted without it."], "members": [{"member": "at the two atoms of one dimer (bare Ge and bare B)", "note": "Its own record lists a doubt.", "r²SCAN+rVV10": -1.76, "HSE06-D3(BJ)": -1.94, "rev-vdW-DF2": -1.51, "RPBE": -1.08}, {"member": "at the two atoms of one dimer (bare Ge and bare Ga)", "note": "Its own record lists a doubt. Its reaction energy is for the product in which SiH₂CH₃ goes to the Ge atom and H to the Ga atom, and its other values are for a path on which SiH₂CH₃ goes to the Ga atom and H to the Ge atom.", "r²SCAN+rVV10": -1.05, "HSE06-D3(BJ)": -1.15, "rev-vdW-DF2": -0.77, "RPBE": -0.27}, {"member": "at the two atoms of one dimer (bare Ge and bare Ge)", "r²SCAN+rVV10": -1.61, "HSE06-D3(BJ)": -1.69, "rev-vdW-DF2": -1.23, "RPBE": -0.79}, {"member": "at the two atoms of one dimer (bare Ge and bare P)", "note": "The program warned of one of its states in HSE06-D3(BJ).", "r²SCAN+rVV10": -1.46, "HSE06-D3(BJ)": -1.63, "rev-vdW-DF2": -1.22, "RPBE": -0.77}, {"member": "at the two atoms of one dimer (bare Ge and bare Si)", "note": "Its own record lists a doubt. Its reaction energy is for the product in which SiH₂CH₃ goes to the Ge atom and H to the Si atom, and its other values are for a path on which SiH₂CH₃ goes to the Si atom and H to the Ge atom.", "r²SCAN+rVV10": -2.0, "HSE06-D3(BJ)": -2.07, "rev-vdW-DF2": -1.63, "RPBE": -1.12}, {"member": "at the two atoms of one dimer (bare Ge and bare Sn)", "note": "Its own record lists a doubt. Its reaction energy is for the product in which SiH₂CH₃ goes to the Sn atom and H to the Ge atom, and its other values are for a path on which SiH₂CH₃ goes to the Ge atom and H to the Sn atom.", "r²SCAN+rVV10": -1.32, "HSE06-D3(BJ)": -1.41, "rev-vdW-DF2": -0.94, "RPBE": -0.48}], "agreement": {"margin": 0.03, "all methods but RPBE": {"on_each_member's_sign": {"agree": 6, "disagree": 0}, "on_each_pair's_order": {"agree": 14, "disagree": 0, "too_close_to_tell": 1}}, "all methods": {"on_each_member's_sign": {"agree": 6, "disagree": 0}, "on_each_pair's_order": {"agree": 14, "disagree": 0, "too_close_to_tell": 1}}, "HSE06-D3(BJ) against r²SCAN+rVV10": {"on_each_member's_sign": {"agree": 6, "disagree": 0}, "on_each_pair's_order": {"agree": 15, "disagree": 0}, "mean_difference": -0.115, "mean_absolute_difference_as_percent_of_the_mean_size": 7.5, "mean_absolute_difference_in_changes_between_members_as_percent_of_their_mean_size": 13.3}, "rev-vdW-DF2 against r²SCAN+rVV10": {"on_each_member's_sign": {"agree": 6, "disagree": 0}, "on_each_pair's_order": {"agree": 14, "disagree": 0, "too_close_to_tell": 1}, "mean_difference": 0.317, "mean_absolute_difference_as_percent_of_the_mean_size": 20.7, "mean_absolute_difference_in_changes_between_members_as_percent_of_their_mean_size": 19.0}, "RPBE against r²SCAN+rVV10": {"on_each_member's_sign": {"agree": 6, "disagree": 0}, "on_each_pair's_order": {"agree": 14, "disagree": 0, "too_close_to_tell": 1}, "mean_difference": 0.782, "mean_absolute_difference_as_percent_of_the_mean_size": 51.0, "mean_absolute_difference_in_changes_between_members_as_percent_of_their_mean_size": 24.0}}}, {"quantity": "the adsorption energy, in eV", "methods_and_checks": ["Plane-wave PAW DFT on slabs in the DFT code, with no zero-point terms. A learned potential proposed the structures, r²SCAN+rVV10 converged them, and any other method is a single point on those. This sort of step missed our check against measurements. Against 3 measured activation energies of hydrides' and HCl's sticking on Si(001) and Ge(001), with zero-point terms added and the lowest of our mechanisms for each, r²SCAN+rVV10 was off by 0.33 eV on average (98% of their mean size), and too low in each. On the same structures the error was 0.26 eV (77%) in HSE06-D3(BJ), 0.21 eV (62%) in rev-vdW-DF2, 0.19 eV (57%) in RPBE. An apparent activation energy of sticking is only a rough measure of the saddle's energy from the gas. RPBE has no dispersion term, so can put a state that dispersion binds, as it does a large adsorbed molecule, far too high. The methods' agreement is therefore also counted without it."], "members": [{"member": "at the two atoms of one dimer (bare Ge and bare Ga)", "note": "Its own record lists a doubt. Its reaction energy is for the product in which SiH₂CH₃ goes to the Ge atom and H to the Ga atom, and its other values are for a path on which SiH₂CH₃ goes to the Ga atom and H to the Ge atom.", "r²SCAN+rVV10": -0.48, "HSE06-D3(BJ)": -0.59, "rev-vdW-DF2": -0.37, "RPBE": 0.13}, {"member": "at the two atoms of one dimer (bare Ge and bare Ge)", "r²SCAN+rVV10": -0.5, "HSE06-D3(BJ)": -0.64, "rev-vdW-DF2": -0.38, "RPBE": 0.27}, {"member": "at the two atoms of one dimer (bare Ge and bare P)", "note": "The program warned of one of its states in HSE06-D3(BJ).", "r²SCAN+rVV10": -0.44, "HSE06-D3(BJ)": -0.55, "rev-vdW-DF2": -0.36, "RPBE": 0.02}, {"member": "at the two atoms of one dimer (bare Ge and bare Si)", "note": "Its own record lists a doubt. Its reaction energy is for the product in which SiH₂CH₃ goes to the Ge atom and H to the Si atom, and its other values are for a path on which SiH₂CH₃ goes to the Si atom and H to the Ge atom.", "r²SCAN+rVV10": -0.59, "HSE06-D3(BJ)": -0.72, "rev-vdW-DF2": -0.44, "RPBE": 0.24}, {"member": "at the two atoms of one dimer (bare Ge and bare Sn)", "note": "Its own record lists a doubt. Its reaction energy is for the product in which SiH₂CH₃ goes to the Sn atom and H to the Ge atom, and its other values are for a path on which SiH₂CH₃ goes to the Ge atom and H to the Sn atom.", "r²SCAN+rVV10": -0.51, "HSE06-D3(BJ)": -0.6, "rev-vdW-DF2": -0.4, "RPBE": 0.12}], "agreement": {"margin": 0.03, "all methods but RPBE": {"on_each_member's_sign": {"agree": 5, "disagree": 0}, "on_each_pair's_order": {"agree": 5, "disagree": 0, "too_close_to_tell": 5}}, "all methods": {"on_each_member's_sign": {"agree": 0, "disagree": 4, "too_close_to_tell": 1}, "on_each_pair's_order": {"agree": 0, "disagree": 8, "too_close_to_tell": 2}}, "HSE06-D3(BJ) against r²SCAN+rVV10": {"on_each_member's_sign": {"agree": 5, "disagree": 0}, "on_each_pair's_order": {"agree": 7, "disagree": 0, "too_close_to_tell": 3}, "mean_difference": -0.116, "mean_absolute_difference_as_percent_of_the_mean_size": 23.0, "mean_absolute_difference_in_changes_between_members_as_percent_of_their_mean_size": 36.4}, "rev-vdW-DF2 against r²SCAN+rVV10": {"on_each_member's_sign": {"agree": 5, "disagree": 0}, "on_each_pair's_order": {"agree": 5, "disagree": 0, "too_close_to_tell": 5}, "mean_difference": 0.114, "mean_absolute_difference_as_percent_of_the_mean_size": 22.6, "mean_absolute_difference_in_changes_between_members_as_percent_of_their_mean_size": 45.5}, "RPBE against r²SCAN+rVV10": {"on_each_member's_sign": {"agree": 0, "disagree": 4, "too_close_to_tell": 1}, "on_each_pair's_order": {"agree": 0, "disagree": 6, "too_close_to_tell": 4}, "mean_difference": 0.66, "mean_absolute_difference_as_percent_of_the_mean_size": 131.0, "mean_absolute_difference_in_changes_between_members_as_percent_of_their_mean_size": 272.7}}}]}